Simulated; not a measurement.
{"formula": "CsTi3Bi5", "space_group": "P6/mmm", "property": "the elastic constants, and the bulk, shear and Young's moduli", "method": {"name": "small strains, starting from the crystal as relaxed in r²SCAN+D3", "program": "our DFT code", "run_in": "r²SCAN+D3", "as_run": ["Our DFT code strained the relaxed crystal, in r²SCAN+D3."], "by_quantity": ["bulk modulus: r²SCAN+D3, Hill's mean"], "in_general": "The cell is strained slightly along each independent direction, its atoms are relaxed, and the elastic constants are read from the stresses, in the ground state's own method and magnetic order. The moduli are Hill's means for a dense polycrystal at 0 K. They say how a perfect crystal gives at first, and nothing of when it yields or breaks. Our DFT code, VASP or ABINIT gives the forces and stresses, and our own scripts fit the constants to them. Outside our DFT code they also relax the atoms, and they correct VASP's stress for its cutoff."}, "notes": ["Our DFT code strained the relaxed crystal, in r²SCAN+D3."], "caution": "Some of these results are doubtful; see the notes after them.", "values": {"bulk_modulus_in_GPa": 32, "shear_modulus_in_GPa": 18, "Young's_modulus_in_GPa": 45}, "structure": {"cell": {"a": 5.773, "c": 9.394}, "sites": [["Cs", "1a", 0, 0, 0], ["Ti", "3g", 0.5, 0, 0.5], ["Bi", "1b", 0, 0, 0.5], ["Bi", "4h", "1/3", "2/3", 0.2419]], "relaxed_in": "r²SCAN+D3", "starting_structure": "a calculated one from the Open Quantum Materials Database"}, "notes_on_the_results": {"notes": ["Elastic constants in GPa (atoms relaxed under strains of about 2%, x along a and y in the plane of a and b): C₁₁ = 90.1, C₁₂ = 38.8, C₁₃ = 15.1, C₃₃ = 27.2, C₄₄ = 12.6.", "A polycrystal, by Hill's mean: bulk modulus 31.6 GPa, shear modulus 17.7 GPa, Young's modulus 44.8 GPa, Poisson's ratio 0.26. The crystal is so anisotropic that the mean is only a rough guide, since Reuss's and Voigt's bounds put the bulk modulus between 24.8 and 38.4 GPa."]}, "run_times": {"this_calculation": ["Our DFT code, r²SCAN+D3 relaxation in a fixed cell for the elastic constants, 4 runs (9 atoms, 1,152 k-points, 4 steps): 53 s to 3.8 min each on 16 vCPUs, summing to 7.4 min."]}}